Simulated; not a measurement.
{"formula": "Ba3OTe2", "space_group": "Pnma", "property": "orbital make-up of the electronic states", "method": {"name": "r²SCAN+rVV10, with Löwdin's projections of the states", "program": "our DFT code", "known_error": "In our tests on 61 crystals, our DFT code and VASP agreed within 0.05 eV on a centre and 1 point on a share nine times in ten, but another choice of orbitals often changes a share by 10 to 60% of itself, and typically moves a centre by 0.1 eV, or by 0.3 for an early metal's d and 0.7 for a metal's p."}, "notes": ["Our DFT code projects the states on free atoms' orbitals, made orthogonal by Löwdin's method, and our own script averages over energy, so counts and shares are approximate.", "A shell's centre is the mean energy of the middle 80% of its filled states, over all its element's atoms, and its marks are the means around their 10% and 90% points. Its count includes its share of the bonds, so a formally empty shell has one too.", "What a shell has below the lowest energy that is counted, as in the 2s bands of N, O and F, is left out, so its count can be short.", "Energies are from the valence-band top, and states are counted down to −12 eV, or −17 for Ba 5p and Te 5s. A shell may have gaps between its marks, so its centre is a mean and needn't be a level. Weight in a distant band can pull a mark far out, and the centre too.", "The shares of the highest filled and the lowest empty state are means over any states that are degenerate with them. Those within 0.3 eV can differ, since a flatter band nearby can outweigh that state.", "The rest of the states lies in shells that aren't named, such as most elements' outer s, or in no orbital, as between the atoms. Most metals' empty p shells aren't projected on, so their neighbours' counts and shares take in part of that weight.", "The empty d shell of Ba is projected on for the shares, and not for the counts.", "The d shell of Ba is wide enough to take in part of the neighbours' states, so its weight in the filled states can be too high.", "These states are calculated without spin–orbit coupling, which would split Ba 5p and Te 5p.", "The remaining notes are on the crystal's structure and ground state.", "The gap in r²SCAN+rVV10 is typically 20 to 30% too narrow, by our tests.", "With spin–orbit coupling a gap in r²SCAN+rVV10 is usually too narrow, so it needn't be nearer the real one than the gap without."], "caution": "The crystal's structure or ground state is in some doubt; see the notes after the results.", "structure": {"cell": {"a": 9.733, "b": 4.755, "c": 18.842}, "sites": [["Ba", "4c", 0.0188, 0.25, 0.1045], ["Ba", "4c", 0.1441, 0.25, 0.573], ["Ba", "4c", 0.3225, 0.25, 0.7631], ["O", "4c", 0.3669, 0.25, 0.6333], ["Te", "4c", 0.249, 0.25, 0.9523], ["Te", "4c", 0.4201, 0.25, 0.2118]], "relaxed_in": "r²SCAN+rVV10", "starting_structure": "a calculated one from the Alexandria database"}, "values": {"filled_shells": {"Ba 5p": {"electrons_per_atom": 5.9, "centre_eV": -12.13, "lower_mark_eV": -12.5, "upper_mark_eV": -11.4}, "O 2p": {"electrons_per_atom": 5.4, "centre_eV": -1.37, "lower_mark_eV": -1.9, "upper_mark_eV": -0.7}, "Te 5s": {"electrons_per_atom": 1.9, "centre_eV": -9.3, "lower_mark_eV": -10.5, "upper_mark_eV": -9.1}, "Te 5p": {"electrons_per_atom": 5.3, "centre_eV": -0.99, "lower_mark_eV": -1.8, "upper_mark_eV": -0.4}}, "shares_within_0.3_eV_of_the_valence_band_top_percent": {"Te 5p": 83, "Ba 5d": 10, "O 2p": 4, "the rest": 3}, "shares_within_0.3_eV_of_the_conduction_band_bottom_percent": {"Ba 5d": 91, "Te 5p": 3, "O 2p": 1, "the rest": 5}, "shares_of_the_highest_filled_state_percent": {"Te 5p": 88, "O 2p": 6, "Ba 5d": 3, "the rest": 2}, "shares_of_the_lowest_empty_state_percent": {"Ba 5d": 94, "Te 5p": 1, "O 2p": 1, "the rest": 4}}, "ground_state": {"method": "r²SCAN+rVV10", "program": "our DFT code", "energy_above_hull_meV_per_atom": 47, "magnetic_order": "none"}, "notes_on_the_results": {"notes": ["The highest energy at which Ba 5p holds most of the states is −11.26 eV, and the next band begins 1.45 eV above that.", "The remaining notes are on the crystal's structure and ground state.", "The ground state's band edges weren't searched for again with spin–orbit coupling, so its gap with that may be too wide."]}, "run_times": {"this_property": ["Our DFT code, r²SCAN+rVV10 single point with density of states, 2 runs (24 atoms, 54 k-points, 216-point k-mesh for the density of states): 1.7 to 1.8 min each on 16 vCPUs (AMD EPYC).", "Of these, the runs added for the analysis of the shells (methods run: r²SCAN+rVV10) used 29 vCPU-minutes.", "Of these, the runs added for the analysis of the band edges (methods run: r²SCAN+rVV10) used 27 vCPU-minutes.", "A calculation may also rest on runs that weren't added for it."]}}